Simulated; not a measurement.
{"property": "binding energies and charge levels of a defect pair", "host": "bixbyite Sc₂O₃", "formula": "Sc2O3", "space_group": "Ia-3", "defect": "N on a site of O next to a vacancy of Sc", "symbol": "N_O–v_Sc", "method": "The defects' values and the gaps are calculated by DFT, and not measured. The main ones are the hybrid HSE06's, with PBE0's and r²SCAN's beside them where those were obtained. The program is the DFT code (and for some runs version 0.2.0), a plane-wave PAW code, at 420 eV, with one mean-value k-point in each supercell. In every functional the cell is held at r²SCAN's lattice, and the host's sites and the distances between them are r²SCAN's. At each charge r²SCAN relaxed many starts in the small cell (sites, bonds made or broken, spins and random moves), and the best of those in the main cell. HSE06 then relaxed the best few at the charges that might be stable, with further starts where a carrier might settle on one atom. PBE0, whose gap is wider, relaxed HSE06's lowest states again. Charged cells have Kumagai and Oba's correction (Phys. Rev. B 89, 195205), by our own code, with the static permittivity. Band edges are the perfect crystal's in the same functional, a hybrid's from a coarse mesh plus r²SCAN's change to a fine one, and they aren't shifted to the measured gap. As a check of the size, r²SCAN's lowest structures were relaxed again in the large cell. There is no spin–orbit coupling, dispersion term or vibrational energy. Each run's spin is collinear and fixed. Open shells with no net spin were tried only on dangling bonds in a covalent crystal, or where some moments had turned over by themselves. Holes on separate anions were mostly tried only with parallel spins, so their net spin is undecided.", "known_error": "Against 60 measured levels of pairs, most of them in Si and none a deep one in an oxide, this method's HSE06 missed by 0.09 eV on average and by at most 0.42, so close levels or spins may be in the wrong order, and 14 of the 60 came out metastable or at or beyond a band's edge. Against 18 measured binding energies HSE06 missed by 0.21 eV on average and by at most 0.74, nearly always binding too strongly. Other functionals' values weren't checked against measurements. Levels in wide-gap oxides and nitrides are probably less sure, since they move with the share of exact exchange. The large cell moved about 95% of r²SCAN's levels and bindings by 0.09 eV or less, though it tends to move a layered host's further. Searching 61 defects again, with three times the random moves, found a lower state in HSE06 for 5 of them, by 0.2 to 0.5 eV, and at 7 of 183 stable charges.", "definitions": "The two parts are nearest neighbours of their kinds of site, and an interstitial lies beside its partner or on an atom beside it. A binding energy is the separate parts' energy less the pair's, so it's positive where they attract. At a fixed charge the parts share it in the cheapest way that their counted states allow, which may leave a hole (h⁺) or an electron (e⁻) to the crystal. At a given Fermi level each has its own stable charge, and electrons come and go at that level. A neutral defect is the lowest of its neutral state and its charged ones with their carriers given to the crystal, at the band's edge or self-trapped. Each charge has the lowest sites, shape and spin that were found for it, so a level may join states on unlike sites. Levels are thermodynamic. Stable charges, structures and unlabelled values are HSE06's. A level at or just beyond an edge is of a localised state, and may lie inside the real gap, above all where HSE06's is too narrow. Another functional's values are for the same charges, from its own valence band, and may lie outside its own gap. They're left out where no such state was obtained in it, or its lowest isn't counted. A state isn't counted if a carrier has over 30% of its weight spread on the far half of the atoms, so shallow, hydrogen-like levels are missing, and such a donor or acceptor shows as charged across the gap. Nor is one in which the host breaks down at an extreme charge, by joining its anions with more holes than the parts bring or by further atoms leaving their sites, though most that have a milder charge's shape do count, as do most pairs with v_O at +2. Such states weren't searched in full. A state's energy is its cell's less the perfect cell's, with its electrons exchanged at the valence band's top and no reservoir for its atoms. Its nearest atoms are in Å from its middle. An atom's moment is the spin in its share of the cell, which can be a neighbour's dangling bond's. A small v is a vacancy.", "notes_with_values_in_HSE06_unless_they_name_another_method": ["Some of these results are doubtful; see the notes after them."], "band_gap_eV": {"HSE06": 5.7, "PBE0": 6.45, "r2SCAN": 4.44}, "binding_energies": {"at_fixed_charge": [{"reaction": "N_O(+4) + v_Sc(0) → N_O–v_Sc(+4)", "binding_eV": {"HSE06": 5.01, "PBE0": 5.01, "r2SCAN": 4.91, "r2SCAN_in_the_large_cell": 4.83}}, {"reaction": "N_O(+2) + v_Sc(0) → N_O–v_Sc(+2)", "binding_eV": {"HSE06": 5.4, "PBE0": 5.4, "r2SCAN": 5.36, "r2SCAN_in_the_large_cell": 5.33}}, {"reaction": "N_O(+1) + v_Sc(0) → N_O–v_Sc(+1)", "binding_eV": {"HSE06": 4.96, "PBE0": 4.98, "r2SCAN": 4.97, "r2SCAN_in_the_large_cell": 4.95}}, {"reaction": "N_O(0) + v_Sc(0) → N_O–v_Sc(0)", "binding_eV": {"HSE06": 4.37, "PBE0": 4.38, "r2SCAN": 4.32, "r2SCAN_in_the_large_cell": 4.3}}, {"reaction": "N_O(0) + v_Sc(-3) → N_O–v_Sc(-3)", "binding_eV": {"HSE06": 0.17, "PBE0": 0.17, "r2SCAN": 0.16, "r2SCAN_in_the_large_cell": 0.18}}, {"reaction": "N_O(-1) + v_Sc(-3) → N_O–v_Sc(-4)", "binding_eV": {"HSE06": -1.44, "PBE0": -1.44, "r2SCAN": -1.38, "r2SCAN_in_the_large_cell": -1.35}}], "by_fermi_level_in_HSE06": [{"fermi_level": "the host's own trapped hole's", "reaction": "N_O(+4) + v_Sc(+2) + 2 e⁻ → N_O–v_Sc(+4)", "doubt": "Undecided, since in HSE06 it would move by -0.7 eV with the rearranged states that aren't counted.", "binding_eV": {"HSE06": 3.81}}, {"fermi_level": "mid-gap", "reaction": "N_O(-1) + v_Sc(-3) → N_O–v_Sc(0) + 4 e⁻", "binding_eV": {"HSE06": 0.49}}, {"fermi_level": "the conduction band's bottom", "reaction": "N_O(-1) + v_Sc(-3) → N_O–v_Sc(-4)", "binding_eV": {"HSE06": -1.44}}], "between_neutral_defects_in_HSE06": {"binding_eV": {"HSE06": 4.37}, "with_their_carriers_in_the_crystal": []}, "further_apart_in_r2SCAN": {"charge": -4, "about": "Some pairings beyond nearest neighbours, on the nearest pair's kinds of site, each relaxed once at its spin, with no search. A negative energy means that it's bound more strongly.", "pairings": [{"sites_apart_Å": 3.87, "energy_above_the_nearest_pair_eV": {"r2SCAN": -0.79}}, {"sites_apart_Å": 4.0, "energy_above_the_nearest_pair_eV": {"r2SCAN": -0.69}}, {"sites_apart_Å": 4.41, "energy_above_the_nearest_pair_eV": {"r2SCAN": -0.73}}]}}, "stable_charges_in_HSE06": [4, 2, 1, 0, -3, -4], "charge_transition_levels": [{"transition": "(+4/+2)", "above_valence_band_eV": {"HSE06": 1.11, "PBE0": 1.48, "r2SCAN": 0.27, "r2SCAN_in_the_large_cell": 0.28}, "below_conduction_band_in_HSE06_eV": 4.59}, {"transition": "(+2/+1)", "above_valence_band_eV": {"HSE06": 2.31, "PBE0": 2.68, "r2SCAN": 1.48, "r2SCAN_in_the_large_cell": 1.5}, "below_conduction_band_in_HSE06_eV": 3.39}, {"transition": "(+1/0)", "above_valence_band_eV": {"HSE06": 2.46, "PBE0": 2.84, "r2SCAN": 1.6, "r2SCAN_in_the_large_cell": 1.63}, "below_conduction_band_in_HSE06_eV": 3.23}, {"transition": "(0/-3)", "above_valence_band_eV": {"HSE06": 3.18, "PBE0": 3.56, "r2SCAN": 2.35, "r2SCAN_in_the_large_cell": 2.35}, "below_conduction_band_in_HSE06_eV": 2.52}, {"transition": "(-3/-4)", "above_valence_band_eV": {"HSE06": 3.8, "PBE0": 4.19, "r2SCAN": 2.99, "r2SCAN_in_the_large_cell": 2.98}, "below_conduction_band_in_HSE06_eV": 1.9}], "levels_of_metastable_charges_between": [{"transition": "(+4/+3)", "above_valence_band_eV": {"HSE06": 1.64, "r2SCAN": 0.85}, "below_conduction_band_in_HSE06_eV": 4.05}, {"transition": "(+3/+2)", "above_valence_band_eV": {"HSE06": 0.57, "r2SCAN": -0.32}, "below_conduction_band_in_HSE06_eV": 5.12}, {"transition": "(0/-1)", "above_valence_band_eV": {"HSE06": 3.28, "r2SCAN": 2.49}, "below_conduction_band_in_HSE06_eV": 2.42}, {"transition": "(-1/-2)", "above_valence_band_eV": {"HSE06": 3.42, "r2SCAN": 2.63}, "below_conduction_band_in_HSE06_eV": 2.28}, {"transition": "(-2/-3)", "above_valence_band_eV": {"HSE06": 2.83, "r2SCAN": 1.93}, "below_conduction_band_in_HSE06_eV": 2.87}], "parts_alone": {"N_O": {"stable_charges_in_HSE06": [4, 2, 0, -1], "charge_transition_levels": [{"transition": "(+4/+2)", "above_valence_band_eV": {"HSE06": 1.3, "PBE0": 1.68, "r2SCAN": 0.5, "r2SCAN_in_the_large_cell": 0.53}, "below_conduction_band_in_HSE06_eV": 4.39}, {"transition": "(+2/0)", "above_valence_band_eV": {"HSE06": 1.87, "PBE0": 2.25, "r2SCAN": 1.02, "r2SCAN_in_the_large_cell": 1.05}, "below_conduction_band_in_HSE06_eV": 3.83}, {"transition": "(0/-1)", "above_valence_band_eV": {"HSE06": 2.19, "PBE0": 2.58, "r2SCAN": 1.45, "r2SCAN_in_the_large_cell": 1.45}, "below_conduction_band_in_HSE06_eV": 3.51}], "levels_of_metastable_charges_between": [{"transition": "(+4/+3)", "above_valence_band_eV": {"HSE06": 1.45, "PBE0": 1.83, "r2SCAN": 0.55, "r2SCAN_in_the_large_cell": 0.59}, "below_conduction_band_in_HSE06_eV": 4.25}, {"transition": "(+3/+2)", "above_valence_band_eV": {"HSE06": 1.15, "PBE0": 1.53, "r2SCAN": 0.44, "r2SCAN_in_the_large_cell": 0.48}, "below_conduction_band_in_HSE06_eV": 4.54}, {"transition": "(+2/+1)", "above_valence_band_eV": {"HSE06": 1.87, "PBE0": 2.25, "r2SCAN": 1.09, "r2SCAN_in_the_large_cell": 1.11}, "below_conduction_band_in_HSE06_eV": 3.83}, {"transition": "(+1/0)", "above_valence_band_eV": {"HSE06": 1.87, "PBE0": 2.24, "r2SCAN": 0.96, "r2SCAN_in_the_large_cell": 0.99}, "below_conduction_band_in_HSE06_eV": 3.83}]}, "v_Sc": {"stable_charges_in_HSE06": [2, 1, 0, -3], "charge_transition_levels": [{"transition": "(+2/+1)", "above_valence_band_eV": {"HSE06": 0.69, "PBE0": 1.07, "r2SCAN": 0.02, "r2SCAN_in_the_large_cell": 0.03}, "below_conduction_band_in_HSE06_eV": 5.01}, {"transition": "(+1/0)", "above_valence_band_eV": {"HSE06": 0.89, "PBE0": 1.27, "r2SCAN": 0.24, "r2SCAN_in_the_large_cell": 0.25}, "below_conduction_band_in_HSE06_eV": 4.8}, {"transition": "(0/-3)", "above_valence_band_eV": {"HSE06": 1.77, "PBE0": 2.15, "r2SCAN": 0.96, "r2SCAN_in_the_large_cell": 0.98}, "below_conduction_band_in_HSE06_eV": 3.92}], "levels_of_metastable_charges_between": [{"transition": "(0/-1)", "above_valence_band_eV": {"HSE06": 2.01, "PBE0": 2.39, "r2SCAN": 1.21, "r2SCAN_in_the_large_cell": 1.21}, "below_conduction_band_in_HSE06_eV": 3.69}, {"transition": "(-1/-2)", "above_valence_band_eV": {"HSE06": 1.84, "PBE0": 2.22, "r2SCAN": 0.92, "r2SCAN_in_the_large_cell": 0.94}, "below_conduction_band_in_HSE06_eV": 3.85}, {"transition": "(-2/-3)", "above_valence_band_eV": {"HSE06": 1.47, "PBE0": 1.85, "r2SCAN": 0.76, "r2SCAN_in_the_large_cell": 0.78}, "below_conduction_band_in_HSE06_eV": 4.23}]}}, "states": [{"method": "HSE06", "charge": 4, "stable_for_fermi_levels_eV": [0.0, 1.11], "net_spin_μB": 0, "structure": "One N lies between the sites, with 3 O at 1.22 to 1.27 Å and 1 Sc at 2.84 Å. A 6-fold site of Sc is empty, 1.02 Å from the N. A 4-fold site of O is empty, 2.65 Å from the N. The two empty sites are 2.08 Å apart. Of the host's other atoms, these have drawn apart: Sc–O from 2.12 to 3.04 Å and Sc–O from 2.16 to 3.08 Å.", "energy_eV": {"HSE06": 2324.628}, "of_which_Kumagai_Oba_correction_eV": 0.971, "nearest_atoms": ["N 0.99 0.34 -0.46", "O 0.56 0.58 0.65", "O 1.11 -0.80 -0.90", "O 1.41 1.28 -1.20", "O -1.49 -0.90 -1.65", "Sc 0.08 -2.24 2.38", "Sc -2.22 -2.18 -0.30", "O -1.39 2.07 -1.36", "Sc -2.67 0.11 2.41", "O -1.31 -1.11 3.46", "O -3.49 -1.09 0.93", "O -1.36 -3.27 1.30", "Sc 2.56 -0.05 -2.79"]}, {"method": "HSE06", "charge": 3, "stable_for_fermi_levels_eV": null, "net_spin_μB": 1, "structure": "One N lies between the sites, with 3 O at 1.29 to 1.34 Å and 2 Sc at 2.68 to 2.81 Å. A 6-fold site of Sc is empty, 1.32 Å from the N. A 4-fold site of O is empty, 2.86 Å from the N. The two empty sites are 2.08 Å apart. Of the host's other atoms, these have drawn apart: Sc–O from 2.12 to 2.95 Å and Sc–O from 2.16 to 2.87 Å. Its largest moments, in μB, are 0.52 on N, 0.19 on O, 0.14 on O and 0.11 on O.", "energy_eV": {"HSE06": 2326.272}, "of_which_Kumagai_Oba_correction_eV": 0.387}, {"method": "HSE06", "charge": 2, "stable_for_fermi_levels_eV": [1.11, 2.31], "net_spin_μB": 0, "structure": "One N lies between the sites, with 2 O at 1.24 to 1.25 Å. A 6-fold site of Sc is empty, 1.11 Å from the N. A 4-fold site of O is empty, 2.32 Å from the N. The two empty sites are 2.12 Å apart.", "energy_eV": {"HSE06": 2326.843}, "of_which_Kumagai_Oba_correction_eV": 0.078, "nearest_atoms": ["N 0.20 -0.31 0.92", "O -0.08 -1.45 1.35", "O 1.26 0.17 1.36", "O 1.99 0.68 -1.31", "Sc -2.39 1.94 0.38", "O -0.98 -1.85 -1.30", "Sc -1.94 -0.42 -2.29", "Sc 0.74 1.88 -2.35", "O 1.95 -2.32 -0.95", "O -3.18 0.46 -0.88", "O -0.40 0.47 -3.38", "O -0.74 2.71 1.24"], "next_state_found": {"method": "HSE06", "higher_by_eV": {"HSE06": 0.21}, "net_spin_μB": 0, "structure": "One N lies between the sites, with 2 O at 1.24 to 1.25 Å and 2 Sc at 2.78 Å. A 6-fold site of Sc is empty, 1.41 Å from the N. A 4-fold site of O is empty, 3.23 Å from the N. The two empty sites are 2.12 Å apart."}}, {"method": "HSE06", "charge": 1, "stable_for_fermi_levels_eV": [2.31, 2.46], "net_spin_μB": 1, "structure": "One N lies between the sites, with 2 O at 1.35 to 1.36 Å and 2 Sc at 2.84 to 2.86 Å. A 6-fold site of Sc is empty, 1.18 Å from the N. A 4-fold site of O is empty, 2.24 Å from the N. The two empty sites are 2.12 Å apart. Its largest moments, in μB, are 0.67 on N, 0.13 on O and 0.13 on O.", "energy_eV": {"HSE06": 2329.149}, "of_which_Kumagai_Oba_correction_eV": -0.067, "nearest_atoms": ["N 0.12 -0.26 0.92", "O -0.17 -1.46 1.45", "O 1.29 0.23 1.42", "Sc -2.33 1.89 0.38", "O 2.04 0.65 -1.36", "Sc -1.91 -0.45 -2.30", "O -0.94 -1.89 -1.35", "Sc 0.77 1.85 -2.36", "O 2.01 -2.37 -0.98", "O -3.15 0.42 -0.89", "O -0.37 0.44 -3.40", "O -0.72 2.72 1.24", "Sc 0.54 1.87 2.75", "Sc -1.93 -0.94 2.79"], "next_state_found": {"method": "HSE06", "higher_by_eV": {"HSE06": 0.33}, "net_spin_μB": 1, "structure": "One N lies between the sites, with 2 O at 1.34 to 1.38 Å and 1 Sc at 2.79 Å. A 6-fold site of Sc is empty, 1.24 Å from the N. A 4-fold site of O is empty, 1.98 Å from the N. The two empty sites are 2.08 Å apart. Of the host's other atoms, these have drawn apart: O–Sc from 2.12 to 2.88 Å. Its largest moments, in μB, are 0.66 on N, 0.16 on O and 0.12 on O."}}, {"method": "HSE06", "charge": 0, "stable_for_fermi_levels_eV": [2.46, 3.18], "net_spin_μB": 2, "structure": "One N lies 0.89 Å from a 4-fold site of O, with 1 O at 1.24 Å and 2 Sc at 2.53 to 2.58 Å. A 6-fold site of Sc is empty, 1.70 Å from the N. Of the host's other atoms, these have drawn apart: Sc–O from 2.16 to 2.94 Å. Its largest moments, in μB, are 1.30 on N and 0.54 on O.", "energy_eV": {"HSE06": 2331.611}, "of_which_Kumagai_Oba_correction_eV": 0, "nearest_atoms": ["N 0.17 0.20 0.81", "O -0.64 -0.73 0.82", "O 1.35 1.07 -1.99", "O -1.70 -1.48 -1.99", "O -1.60 1.54 -1.67", "O 1.25 -1.95 -1.68", "Sc -0.26 2.34 2.09", "Sc 2.39 0.07 2.12", "O 1.12 1.29 3.32", "O 1.25 -1.40 3.01", "O -1.60 0.99 3.01"], "next_state_found": {"method": "HSE06", "higher_by_eV": {"HSE06": 1.23}, "net_spin_μB": 0, "structure": "One N lies between the sites, with 2 O at 1.45 Å and 2 Sc at 2.33 to 2.67 Å. A 6-fold site of Sc is empty, 1.44 Å from the N. A 4-fold site of O is empty, 2.25 Å from the N. The two empty sites are 2.12 Å apart."}}, {"method": "HSE06", "charge": -1, "stable_for_fermi_levels_eV": null, "net_spin_μB": 1, "structure": "One N lies 0.84 Å from a 4-fold site of O, with 1 O at 1.36 Å and 2 Sc at 2.25 to 2.30 Å. A 6-fold site of Sc is empty, 1.95 Å from the N. Of the host's other atoms, these have drawn apart: Sc–O from 2.16 to 3.01 Å. Its largest moments, in μB, are 0.70 on N and 0.21 on O.", "energy_eV": {"HSE06": 2334.891}, "of_which_Kumagai_Oba_correction_eV": 0.269}, {"method": "HSE06", "charge": -2, "stable_for_fermi_levels_eV": null, "net_spin_μB": 0, "structure": "One N lies 0.79 Å from a 4-fold site of O, with 1 O at 1.53 Å and 3 Sc at 2.03 to 2.26 Å. A 6-fold site of Sc is empty, 2.93 Å from the N. Of the host's other atoms, these have drawn apart: Sc–O from 2.16 to 2.86 Å.", "energy_eV": {"HSE06": 2338.311}, "of_which_Kumagai_Oba_correction_eV": 0.771}, {"method": "HSE06", "charge": -3, "stable_for_fermi_levels_eV": [3.18, 3.8], "net_spin_μB": 1, "structure": "One N lies on a 4-fold site of O, with 3 Sc at 2.06 to 2.13 Å. A 6-fold site of Sc is empty, 2.39 Å from the N. Its largest moments, in μB, are 0.88 on N.", "energy_eV": {"HSE06": 2341.138}, "of_which_Kumagai_Oba_correction_eV": 1.415, "nearest_atoms": ["N -0.63 -0.79 0.63", "Sc -1.44 -1.64 -1.06", "Sc 1.03 -1.31 1.80", "Sc -1.43 0.80 1.80", "O 2.26 1.83 -1.79", "O 2.26 -0.26 0.55", "O -0.65 2.33 -1.91", "O -0.25 2.22 1.11", "O -0.26 -0.65 -2.39", "O -2.44 -2.77 0.53", "O -0.16 -0.15 3.28"], "next_state_found": {"method": "HSE06", "higher_by_eV": {"HSE06": 0.04}, "net_spin_μB": 1, "structure": "One N lies on a 4-fold site of O, with 3 Sc at 2.05 to 2.13 Å and 1 O at 2.67 Å. A 6-fold site of Sc is empty, 2.34 Å from the N. Its largest moments, in μB, are 0.88 on N."}}, {"method": "HSE06", "charge": -4, "stable_for_fermi_levels_eV": [3.8, 5.7], "net_spin_μB": 0, "structure": "One N lies on a 4-fold site of O, with 3 Sc at 1.93 to 2.02 Å. A 6-fold site of Sc is empty, 2.37 Å from the N.", "energy_eV": {"HSE06": 2344.936}, "of_which_Kumagai_Oba_correction_eV": 2.306, "nearest_atoms": ["N -0.79 -0.69 0.55", "Sc -1.65 -2.07 -0.49", "Sc -1.31 0.69 1.82", "Sc 0.71 -1.67 1.50", "O 2.36 2.11 -1.69", "O 1.93 -0.89 -1.98", "O -0.64 1.84 -2.15", "O 2.24 -0.44 1.02", "O -0.37 2.34 0.88", "O -0.12 -0.68 3.18", "O -0.52 -3.42 0.81", "O -2.80 -0.61 -1.56"], "next_state_found": {"method": "HSE06", "higher_by_eV": {"HSE06": 0.19}, "net_spin_μB": 0, "structure": "One N lies on a 4-fold site of O, with 3 Sc at 1.96 to 1.98 Å. A 6-fold site of Sc is empty, 2.43 Å from the N."}}], "search": {"charges_tried": [-6, -5, -4, -3, -2, -1, 0, 1, 2, 3, 4, 5, 6], "r2SCAN_relaxations_in_the_small_cell": 753, "r2SCAN_relaxations_in_the_main_cell": 93, "HSE06_relaxations": 39}, "host_crystal": {"lattice": "relaxed in r²SCAN", "primitive_cell_Å": ["4.9176 4.9176 4.9176", "4.9176 -4.9176 -4.9176", "-4.9176 4.9176 -4.9176"], "atoms_Å": ["Sc 0.0000 0.0000 0.0000", "Sc 0.0000 4.9176 0.0000", "Sc 0.0000 0.0000 -4.9176", "Sc 4.9176 0.0000 0.0000", "Sc -2.1054 4.9176 -2.4588", "Sc 7.0231 0.0000 -2.4588", "Sc 2.1054 0.0000 -2.4588", "Sc 2.8122 4.9176 -2.4588", "Sc 2.4588 2.8122 0.0000", "Sc 2.4588 2.1054 -4.9176", "Sc 7.3764 2.1054 0.0000", "Sc -2.4588 2.8122 -4.9176", "Sc 0.0000 2.4588 -7.0231", "Sc 4.9176 2.4588 2.1054", "Sc 4.9176 2.4588 -2.8122", "Sc 0.0000 2.4588 -2.1054", "O 0.9392 1.3915 -3.6275", "O 3.9784 3.5261 -1.2901", "O -0.9392 3.5261 -3.6275", "O 5.8568 1.3915 -1.2901", "O 0.9392 8.4438 -1.2901", "O 3.9784 -3.5261 -3.6275", "O -0.9392 6.3091 -1.2901", "O 5.8568 -1.3915 -3.6275", "O 1.2901 5.8568 -3.5261", "O 3.6275 -0.9392 -1.3915", "O 1.2901 3.9784 -1.3915", "O 3.6275 0.9392 -3.5261", "O 3.6275 5.8568 3.5261", "O 1.2901 -0.9392 -8.4438", "O 3.6275 3.9784 1.3915", "O 1.2901 0.9392 -6.3091", "O 1.3915 6.2077 0.9392", "O 3.5261 -1.2901 -5.8568", "O 3.5261 6.2077 -0.9392", "O 1.3915 -1.2901 -3.9784", "O 3.5261 3.6275 -3.9784", "O 1.3915 1.2901 -0.9392", "O 1.3915 3.6275 -5.8568", "O 3.5261 1.2901 0.9392"], "static_permittivity_in_r2SCAN_xx_yy_zz": [15.6, 15.6, 15.6], "supercells": {"small": {"atoms": 80, "nearest_image_Å": 9.8}, "main": {"atoms": 160, "nearest_image_Å": 13.9, "matrix": [[1, 2, 1], [-2, -1, -1], [-1, 0, 1]], "k_point": [-0.02, -0.23, 0.5]}, "large": {"atoms": 320, "nearest_image_Å": 17}}}, "notes_on_the_results": {"notes_with_values_in_HSE06_unless_they_name_another_method": ["v_Sc(+2) has another spin within 0.1 eV, so its spin is undecided.", "v_Sc(+2) has more bonds between the host's anions than at -3, so its further holes may be held by the rearranged host as much as by the defect.", "v_Sc(+1) has another spin within 0.1 eV, so its spin is undecided.", "v_Sc(+1) has more bonds between the host's anions than at -3, so its further holes may be held by the rearranged host as much as by the defect.", "The search of v_Sc(+2) was cut short, or few of its relaxations ended as this defect, so a lower state may be missing.", "v_Sc(+3) has a state in which atoms of the host have joined or left their sites to take the further holes, which isn't counted. It would lie under the less positive charges for a Fermi level below 0.80 eV.", "In HSE06 the host traps a hole by itself, 0.19 eV from the band's edge, so a further one that a defect holds no more than 0.05 eV deeper isn't counted."]}, "run_times": ["search of many r²SCAN relaxations, four at a time, in the small cell, 17 runs (79 to 80 atoms): 924 to 2,935 s each on 16 vCPUs (AMD EPYC).", "r²SCAN relaxation, in the main cell, 97 runs: 52 to 492 s each on 8 vCPUs (AMD EPYC, Intel Xeon).", "HSE06 band edges, in the primitive cell (40 atoms): 11 s on 32 vCPUs (AMD EPYC).", "r²SCAN band edges, in the primitive cell, 2 runs (40 atoms): 11 to 17 s each on 32 vCPUs (AMD EPYC).", "HSE06 relaxation, in the main cell, 40 runs: 6 to 24 s each on one H100.", "r²SCAN relaxation, in the large cell, 8 runs: 5 to 18 s each on one H100.", "PBE0 relaxation, in the main cell, 8 runs: 6 to 17 s each on one H100.", "PBE0 band edges, in the primitive cell (40 atoms): 13 s on 32 vCPUs (AMD EPYC)."]}